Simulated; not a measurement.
{"formula": "La2CoGaBi", "space_group": "P4/mmm", "property": "orbital make-up of the electronic states", "method": {"name": "r²SCAN+rVV10, with Löwdin's projections of the states", "program": "our DFT code", "known_error": "In our tests on 61 crystals, our DFT code and VASP agreed within 0.05 eV on a centre and 1 point on a share nine times in ten, but another choice of orbitals often changes a share by 10 to 60% of itself, and typically moves a centre by 0.1 eV, or by 0.3 for an early metal's d and 0.7 for a metal's p."}, "notes": ["Our DFT code projects the states on free atoms' orbitals, made orthogonal by Löwdin's method, and our own script averages over energy, so counts and shares are approximate.", "A shell's centre is the mean energy of the middle 80% of its filled states, over all its element's atoms, and its marks are the means around their 10% and 90% points. Its count includes its share of the bonds, so a formally empty shell has one too.", "Energies are from the Fermi level, and states are counted down to −12 eV, or −17 for La 5d, Ga 4s, Ga 4p, Bi 6s and Bi 6p. A shell may have gaps between its marks, so its centre is a mean and needn't be a level. Weight in a distant band can pull a mark far out, and the centre too.", "Densities of states are of both spins, and are converged to about 5%, except beside narrow peaks and in dips. Those at the Fermi level are averaged over about 0.1 eV, so beside a steep edge they take in its tail.", "The rest of the states lies in shells that aren't named, such as most elements' outer s, or in no orbital, as between the atoms. Most metals' empty p shells aren't projected on, so their neighbours' counts and shares take in part of that weight.", "The d shell of La is wide enough to take in part of the neighbours' states, so its weight in the filled states and at the Fermi level can be too high.", "The f shell of La is empty in the free atom, so its count is mixed in from other states, and its weight in the filled states and at the Fermi level depends much on the projection.", "These states are calculated without spin–orbit coupling, which would split Bi 6p.", "The remaining notes are on the crystal's structure and ground state.", "r²SCAN puts the magnetic metals Cr, Fe and Co too low in energy beside many of their compounds, so one that has been made can seem unstable, most of all where that element is among its competing phases."], "structure": {"cell": {"a": 5.279, "c": 4.612}, "sites": [["La", "2e", 0, 0.5, 0.5], ["Co", "1b", 0, 0, 0.5], ["Ga", "1a", 0, 0, 0], ["Bi", "1c", 0.5, 0.5, 0]], "relaxed_in": "r²SCAN+rVV10", "starting_structure": "a calculated one from the Alexandria database"}, "values": {"filled_shells": {"La 5d": {"electrons_per_atom": 2.2, "centre_eV": -2.46, "lower_mark_eV": null, "upper_mark_eV": -0.6}, "La 4f": {"electrons_per_atom": 0.2, "centre_eV": -1.63, "lower_mark_eV": -2.9, "upper_mark_eV": -0.6}, "Co 3d": {"electrons_per_atom": 7.9, "centre_eV": -2.09, "lower_mark_eV": -2.9, "upper_mark_eV": -1.3}, "Ga 4s": {"electrons_per_atom": 1.3, "centre_eV": -6.48, "lower_mark_eV": -7.0, "upper_mark_eV": -3.4}, "Ga 4p": {"electrons_per_atom": 1.9, "centre_eV": -2.43, "lower_mark_eV": -3.8, "upper_mark_eV": -0.7}, "Bi 6s": {"electrons_per_atom": 1.6, "centre_eV": -10.72, "lower_mark_eV": -10.9, "upper_mark_eV": -9.7}, "Bi 6p": {"electrons_per_atom": 3.6, "centre_eV": -2.15, "lower_mark_eV": -3.4, "upper_mark_eV": -1.1}}, "states_at_the_fermi_level_per_eV_per_atom": 0.44, "mean_states_per_eV_per_atom_in_ranges_from_the_fermi_level": {"−1.5 to 0 eV": 0.58, "−0.3 to 0 eV": 0.44, "0 to 0.3 eV": 0.5, "0 to 1.5 eV": 0.71}, "shares_at_the_fermi_level_percent": {"La 5d": 47, "Ga 4p": 16, "Co 3d": 12, "Bi 6p": 7, "La 4f": 6, "the rest": 11}, "states_at_the_fermi_level_per_eV_per_atom_of_its_element": {"La 5d": 0.51, "La 4f": 0.061, "Co 3d": 0.27, "Ga 4s": 0.01, "Ga 4p": 0.36, "Bi 6s": 0.01, "Bi 6p": 0.15}}, "ground_state": {"method": "r²SCAN+rVV10", "program": "our DFT code", "energy_above_hull_meV_per_atom": 128, "magnetic_order": "none"}, "notes_on_the_results": {"notes": ["Part of La 5d lies far down, among the s bands, which pull its lower mark down to −6.0 eV, so that isn't given as a value.", "Within 1.5 eV of the Fermi level the density of states, per eV and atom and averaged over about 0.1 eV, is highest (1.69) at the lower end of that range. Within 1.5 eV of the Fermi level it is lowest (0.15) at −0.60 eV."]}, "run_times": {"this_property": ["Our DFT code, r²SCAN+rVV10 single point with density of states (5 atoms, 392 k-points, 2,366-point k-mesh for the density of states): 27 s on 4 vCPUs (AMD EPYC)."]}}